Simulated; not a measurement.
{"formula": "Ba2ZnMoO6", "space_group": "Fm-3m", "property": "point defect", "of": {"defect": "Nb on Mo's site"}, "method": {"name": "r²SCAN supercell at one k-point, searched from several starting structures in PBEsol, relaxed in VASP, given its energies by single points in our DFT code, corrected for its size, and set against HSE06's band edges", "program": "VASP 6.6.1 for the supercells' structures, with our DFT code for their energies, our DFT code for the band edges and the permittivity, and pydefect 0.10.1 for the correction", "known_error": "Twenty-four acceptors' levels were 0.26 eV from measured ones on average, and mostly too deep; formation energies were 0.5 eV off for Schottky and Frenkel pairs, nearly all in halides, and a like calculation of neutral oxygen vacancies was 0.8 eV off. All those tests but the oxygen vacancies' had VASP's energies for the supercells, and not our DFT code's. The cells weren't relaxed again in our DFT code, which would usually change the energies only slightly."}, "notes": ["Charges from +1 to −1 were calculated, in a supercell of 60 atoms whose images lie 9.9 Å apart. There, at one mean-value k-point, away from Γ, VASP relaxed nine defect structures with PBEsol, and then, with r²SCAN, the best at each charge that the defect held. A relaxation stops, often at its first step in the second functional, once it is predicted to gain under 4 meV more in the first or 8 meV in the second, and that gain is counted. One that runs out of steps may have up to 50 meV left. The size correction (after Kumagai and Oba) uses a static permittivity of 39.", "Where Nb has a partly filled d or f shell, its levels are less sure, since r²SCAN misplaces such a shell.", "This Nb has no valence electron left to give once the defect's charge is −1, so at +1 the further holes are on the host's atoms. Only the nearest neighbours are listed, so longer bonds may be left out. In such a compound of Mo, HSE06's gap may be too wide as well as too narrow, and the levels' depths err with it. The edges' error also passes into the formation energies of charged states, and of those with a shallow or localised carrier.", "The remaining notes are on the crystal's structure and ground state.", "The gap in r²SCAN is typically 20 to 30% too narrow, by our tests."], "structure": {"cell": {"a": 8.111}, "sites": [["Ba", "8c", 0.25, 0.25, 0.25], ["Zn", "4a", 0, 0, 0], ["Mo", "4b", 0.5, 0.5, 0.5], ["O", "24e", 0.2626, 0, 0]], "relaxed_in": "r²SCAN", "starting_structure": "a calculated one from the Materials Cloud three-dimensional crystals database, as copied in the data set Massive Atomic Diversity"}, "values": {"host_band_gap_eV": 3.62, "stable_charges": null, "transition_levels": [{"charges": "+1/-1", "above_valence_band_eV": null, "below_conduction_band_eV": null}], "formation_energy_with_fermi_level_at_valence_band_top_eV": {"+1": null, "-1": 2.13}, "formation_energy_with_fermi_level_in_mid_gap_eV": 0.31, "growth_for_these_energies": {"favours_the_defect": "most", "chemical_potentials_from_elements_at_0_K_eV": {"Nb": -9.62, "Mo": -7.86}, "in_equilibrium_with": ["O₂ gas at 1000 K and 1 bar", "solid BaZnO₂ from the Materials Project", "solid Ba₃ZnNb₂O₉ from the Materials Project"]}}, "ground_state": {"method": "r²SCAN", "program": "our DFT code", "energy_above_hull_meV_per_atom": 0, "magnetic_order": "none"}, "notes_on_the_results": {"notes": ["Aligned by the mean electrostatic potential, HSE06's valence-band top lies 0.79 eV below r²SCAN's, and its conduction-band bottom 0.24 eV above r²SCAN's, whose gap is 2.59 eV with the supercell's settings. Unless it is said below, a deep level stays put while those edges move, so its depth changes by that edge's shift.", "The formation energies and levels are from single points in our DFT code with r²SCAN, at the same k-point, on the structures that VASP relaxed: the perfect cell's and the defect's at charges of +1 and −1, and also as the trapped hole distorts it. The elements' energies are our DFT code's too, as the chemical potentials are. The structures, the spins, the orbitals that decide which states count and the relaxation that follows a capture are VASP's. So are r²SCAN's own gap and band edges above.", "At a charge of −1, it has 6 O at 2.00 Å, where Mo had 6 O at 1.93 Å. At a charge of +1, it has 6 O at 1.89 to 2.10 Å, where Mo had 6 O at 1.93 Å, and lies 0.3 Å off the site, and two O have formed a bond of 1.55 Å.", "The following capture's numbers are only for information, and aren't settled, since one of its two states is never stable. At a charge of 0 the defect can capture an electron from the conduction-band bottom, which frees 2.93 eV. The atoms then move, by 2.2 amu^½ Å in mass-weighted distance, and give 0.87 eV to phonons, so the emission peaks at 2.06 eV. Of that relaxation, 0.35 eV is the correction for the cell's size, mostly for the ions' polarisation beyond it. The motion and its forces are only those within the cell. By the forces that set off that motion, the phonons' mean energy is 48 meV, and so the Huang–Rhys factor is 18. That makes the band 0.48 eV wide at half its height in the cold, and 0.56 eV at 300 K. The two states' parabolas cross 1.2 eV up, which is the classical barrier to capture without light. Any error in HSE06's gap passes into these energies. This capture is at the level (0/−1), 0.69 eV above the valence-band top and 2.93 eV below the conduction-band bottom. That isn't among the levels above, since the state at a charge of 0 misses being stable by 0.03 eV where it comes nearest. In that state the hole traps itself. It is shared by two O, which close from 2.84 to 2.65 Å and hold 49% and 21% of its orbital. Stiff modes rule the phonons' mean energy, so the Huang–Rhys factor is a lower bound. This isn't the light of a transition within Nb's own d or f shells, which wasn't calculated. The electron is taken from its band's edge, though by this method it first traps itself in this crystal, by 0.36 eV, which would lower the zero-phonon line by as much. In our tests in GaN, this method's emission peaks were 0.15 to 0.9 eV too low.", "With the Fermi level at the valence-band top, the formation energy is 1.43 eV at a charge of 0. By these runs that charge is never stable.", "O₂ is taken as no richer than at 1000 K and 1 bar, and all else is at 0 K. With the Fermi level less than 1.50 eV below the conduction-band bottom its energy is below zero, so it would form until it had pushed the Fermi level back.", "With two or more holes, this defect may have a lower structure than the search found, since two O atoms can then bond, and not every pair was tried. So the values that this is likeliest to change aren't given, and the others are for the structures that were found."]}, "run_times": {"this_property": ["Our DFT code, r²SCAN single point, 5 runs: from 4 s (10 atoms, 4×4×4 k-mesh) to 21 s (60 atoms, 1 k-point, charged cell) on 4 vCPUs (Intel Xeon), summing to 74 s.", "Our DFT code, HSE06 single point with band energies (10 atoms, 4×4×4 k-mesh, bands at 2 k-points): 24 s on 16 vCPUs (AMD EPYC).", "Our DFT code, r²SCAN single point with band energies, 2 runs (10 atoms, 5×5×5 k-mesh): 4 s (bands at 4 k-points) and 5 s (bands at 16 k-points) on 4 vCPUs.", "Our DFT code, r²SCAN DFPT Γ-point phonons, permittivity and Born charges with their ground state (10 atoms, 5×5×5 k-mesh, further k-points of its own for the field's response): 19 s on 16 vCPUs (AMD EPYC).", "pydefect, finite-size charge corrections, 15 runs: 2 to 3 s each on 4 vCPUs (AMD EPYC), summing to 33 s.", "Its runs, timed or not, include those on the perfect crystal, and any on an element, but not those behind its hull of competing phases."]}}